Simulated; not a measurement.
{"formula": "Na4IrO5", "space_group": "I4", "property": "band gap", "method": {"name": "HSE06, without phonons or spin–orbit coupling", "program": "dft", "known_error": "In our one test on a magnet of a 4d or 5d metal HSE06's gap was about 2 eV wider than the measured one, and in 44 magnetic insulators of 3d metals it missed by 0.7 eV on average."}, "notes": ["Whether the gap is direct is judged in the zone of the magnetic cell, which is twice as large as the crystal's primitive cell and folds its bands.", "Spin–orbit coupling, which is left out, may change this gap.", "The remaining notes are on the crystal's structure and ground state.", "The magnetic orders were compared without spin–orbit coupling, which is strong on Ir, and can change which is lowest.", "r²SCAN can choose the wrong magnetic order, or give one to a crystal that really has none."], "caution": "The crystal's structure or ground state is in some doubt; see the notes after the results.", "values": {"band_gap_eV": 2.04, "gap_type": "indirect", "least_direct_gap_eV": 2.08, "band_gap_with_spin_orbit_eV": null}, "structure": {"cell": {"a": 7.214, "c": 4.71}, "sites": [["Na", "8c", 0.0968, 0.3016, 0], ["Ir", "2a", 0, 0, 0.4594], ["O", "2a", 0, 0, 0.0639], ["O", "8c", 0.0799, 0.2516, 0.506]], "relaxed_in": "r²SCAN", "starting_structure": "a calculated one from the Alexandria database"}, "ground_state": {"method": "r²SCAN", "program": "dft", "energy_above_hull_meV_per_atom": 75, "band_gap_eV": 0.83, "band_gap_with_spin_orbit_eV": 0.62, "magnetic_order": "antiferromagnetic"}, "notes_on_the_results": {"notes": ["HSE06 with spin–orbit coupling isn't set up here for magnets. The change that the coupling makes in r²SCAN would leave a gap of 1.83 eV, but what it does to this partly filled shell there needn't hold in HSE06.", "The remaining notes are on the crystal's structure and ground state.", "The crystal lies 75 meV per atom above another structure of this formula, one built by analogy with a form of K₄UO₅, in space group P-1."]}, "run_times": {"this_property": ["HSE06 single point with band energies (20 atoms, 45 k-points, bands at 7 k-points, spin-polarised): 70 s on 16 vCPUs (AMD EPYC)."]}}